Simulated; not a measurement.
{"series": "A molecule breaks one of a surface atom's bonds (the etchant: HF; the surface: Ge(111), with one H on each top Ge atom; the site: 1; the bond: to *Ge (a back bond); the atom's end groups: F₂; the atom's bonds to the solid: 2; the earlier steps: 1 × HF)", "what_changes": "the proton's relay", "about": "These values are gathered from the members' own records, and the series may have further members that aren't given here. A pair of members is compared in the methods that have both. The methods disagree on it if two put it in opposite orders, each by more than any stated margin, and it's otherwise too close to tell if one is within that margin. Signs are counted likewise. A percentage is null where the mean size is within the margin. Agreement between methods doesn't show that they're right.", "quantities": [{"quantity": "the barrier from the lowest earlier minimum on the surface to the saddle, in eV", "methods_and_checks": ["Plane-wave PAW DFT on slabs in VASP 6.6.1, with no zero-point terms. A learned potential proposed the structures, r²SCAN+rVV10 converged them, and any other method is a single point on those. Where 17 saddles from the same search were set against experiments, mostly for small molecules on silicon and metals, r²SCAN+rVV10's energy from the gas was off by 0.38 eV on average (70% of their mean size), and too low in 16. Against seven measured activation energies of eliminations from silanes, halodisilanes and germanes in the gas, r²SCAN+rVV10 with zero-point terms was off by 0.18 eV on average (8%), and missed our mark on the changes between like reactions (0.28 eV off, or about 100% of their mean size). On those molecules ωB97M-V (7%) and CCSD(T) (5%) met our marks. The highest step of one atom's removal didn't predict the measured activation energies of eight whole etches of Si and SiO₂, and missed our mark. Three of those, all by halogens or their atoms, had a stage for which no path to a stable product was found, and the other five were off by 0.8 eV on average (about 80%). These checks, and any counts of repeated searches, are from calculations in our DFT code, another code. The quickest 26 of 28 steps that were searched afresh in both codes had the same sort of outcome, though in one a search found only a part of the path. Their r²SCAN+rVV10 barriers and other energies differed by a mean 0.018 eV (under 2%), and by at most 0.05 eV but for two reaction energies (0.13 and 0.28 eV), whose searches probably found different products. The other 2 weren't compared. RPBE has no dispersion term, so can put a state that dispersion binds, as it does a large adsorbed molecule, far too high. The methods' agreement is therefore also counted without it. A value “on a cluster” is a hybrid's on the slab, corrected to the named method on a cluster that is cut from it, and so isn't independent of that hybrid's."], "members": [{"member": "HF", "note": "Its own record lists a doubt.", "r²SCAN+rVV10": 2.34, "HSE06-D3(BJ)": 2.67, "rev-vdW-DF2": 2.3, "RPBE": 2.6, "ωB97M-V on a cluster": 2.83}, {"member": "H₂O", "note": "Its own record lists a doubt.", "r²SCAN+rVV10": 1.83, "HSE06-D3(BJ)": 2.16, "rev-vdW-DF2": 1.84, "RPBE": 2.22, "ωB97M-V on a cluster": 2.23}, {"member": "NH₃", "r²SCAN+rVV10": 1.45, "HSE06-D3(BJ)": 1.65, "rev-vdW-DF2": 1.48, "RPBE": 1.77, "ωB97M-V on a cluster": 1.54}, {"member": "none", "r²SCAN+rVV10": 1.6, "HSE06-D3(BJ)": 1.83, "rev-vdW-DF2": 1.57, "RPBE": 1.75, "ωB97M-V on a cluster": 1.95}], "agreement": {"margin": 0.03, "all methods but RPBE and ωB97M-V on a cluster": {"on_each_member's_sign": {"agree": 4, "disagree": 0}, "on_each_pair's_order": {"agree": 6, "disagree": 0}}, "all methods": {"on_each_member's_sign": {"agree": 4, "disagree": 0}, "on_each_pair's_order": {"agree": 5, "disagree": 0, "too_close_to_tell": 1}}, "HSE06-D3(BJ) against r²SCAN+rVV10": {"on_each_member's_sign": {"agree": 4, "disagree": 0}, "on_each_pair's_order": {"agree": 6, "disagree": 0}, "mean_difference": 0.273, "mean_absolute_difference_as_percent_of_the_mean_size": 15.1, "mean_absolute_difference_in_changes_between_members_as_percent_of_their_mean_size": 16.9}, "rev-vdW-DF2 against r²SCAN+rVV10": {"on_each_member's_sign": {"agree": 4, "disagree": 0}, "on_each_pair's_order": {"agree": 6, "disagree": 0}, "mean_difference": -0.0075, "mean_absolute_difference_as_percent_of_the_mean_size": 1.5, "mean_absolute_difference_in_changes_between_members_as_percent_of_their_mean_size": 8.6}, "RPBE against r²SCAN+rVV10": {"on_each_member's_sign": {"agree": 4, "disagree": 0}, "on_each_pair's_order": {"agree": 5, "disagree": 0, "too_close_to_tell": 1}, "mean_difference": 0.28, "mean_absolute_difference_as_percent_of_the_mean_size": 15.5, "mean_absolute_difference_in_changes_between_members_as_percent_of_their_mean_size": 26.9}, "ωB97M-V on a cluster against r²SCAN+rVV10": {"on_each_member's_sign": {"agree": 4, "disagree": 0}, "on_each_pair's_order": {"agree": 6, "disagree": 0}, "mean_difference": 0.333, "mean_absolute_difference_as_percent_of_the_mean_size": 18.4, "mean_absolute_difference_in_changes_between_members_as_percent_of_their_mean_size": 43.1}}}, {"quantity": "the largest rise on the whole way from the reactants to the products, any desorption included, in eV", "methods_and_checks": ["Plane-wave PAW DFT on slabs in VASP 6.6.1, with no zero-point terms. A learned potential proposed the structures, r²SCAN+rVV10 converged them, and any other method is a single point on those. Where 17 saddles from the same search were set against experiments, mostly for small molecules on silicon and metals, r²SCAN+rVV10's energy from the gas was off by 0.38 eV on average (70% of their mean size), and too low in 16. Against seven measured activation energies of eliminations from silanes, halodisilanes and germanes in the gas, r²SCAN+rVV10 with zero-point terms was off by 0.18 eV on average (8%), and missed our mark on the changes between like reactions (0.28 eV off, or about 100% of their mean size). On those molecules ωB97M-V (7%) and CCSD(T) (5%) met our marks. The highest step of one atom's removal didn't predict the measured activation energies of eight whole etches of Si and SiO₂, and missed our mark. Three of those, all by halogens or their atoms, had a stage for which no path to a stable product was found, and the other five were off by 0.8 eV on average (about 80%). These checks, and any counts of repeated searches, are from calculations in our DFT code, another code. The quickest 26 of 28 steps that were searched afresh in both codes had the same sort of outcome, though in one a search found only a part of the path. Their r²SCAN+rVV10 barriers and other energies differed by a mean 0.018 eV (under 2%), and by at most 0.05 eV but for two reaction energies (0.13 and 0.28 eV), whose searches probably found different products. The other 2 weren't compared. RPBE has no dispersion term, so can put a state that dispersion binds, as it does a large adsorbed molecule, far too high. The methods' agreement is therefore also counted without it. A value “on a cluster” is a hybrid's on the slab, corrected to the named method on a cluster that is cut from it, and so isn't independent of that hybrid's."], "members": [{"member": "HF", "note": "Its own record lists a doubt.", "r²SCAN+rVV10": 2.34, "HSE06-D3(BJ)": 2.67, "rev-vdW-DF2": 2.3, "RPBE": 2.6, "ωB97M-V on a cluster": 2.83}, {"member": "H₂O", "note": "Its own record lists a doubt.", "r²SCAN+rVV10": 1.83, "HSE06-D3(BJ)": 2.16, "rev-vdW-DF2": 1.84, "RPBE": 2.22, "ωB97M-V on a cluster": 2.23}, {"member": "NH₃", "r²SCAN+rVV10": 1.45, "HSE06-D3(BJ)": 1.65, "rev-vdW-DF2": 1.48, "RPBE": 1.77, "ωB97M-V on a cluster": 1.54}, {"member": "none", "r²SCAN+rVV10": 1.6, "HSE06-D3(BJ)": 1.83, "rev-vdW-DF2": 1.57, "RPBE": 1.75, "ωB97M-V on a cluster": 1.95}], "agreement": {"margin": 0.03, "all methods but RPBE and ωB97M-V on a cluster": {"on_each_member's_sign": {"agree": 4, "disagree": 0}, "on_each_pair's_order": {"agree": 6, "disagree": 0}}, "all methods": {"on_each_member's_sign": {"agree": 4, "disagree": 0}, "on_each_pair's_order": {"agree": 5, "disagree": 0, "too_close_to_tell": 1}}, "HSE06-D3(BJ) against r²SCAN+rVV10": {"on_each_member's_sign": {"agree": 4, "disagree": 0}, "on_each_pair's_order": {"agree": 6, "disagree": 0}, "mean_difference": 0.273, "mean_absolute_difference_as_percent_of_the_mean_size": 15.1, "mean_absolute_difference_in_changes_between_members_as_percent_of_their_mean_size": 16.9}, "rev-vdW-DF2 against r²SCAN+rVV10": {"on_each_member's_sign": {"agree": 4, "disagree": 0}, "on_each_pair's_order": {"agree": 6, "disagree": 0}, "mean_difference": -0.0075, "mean_absolute_difference_as_percent_of_the_mean_size": 1.5, "mean_absolute_difference_in_changes_between_members_as_percent_of_their_mean_size": 8.6}, "RPBE against r²SCAN+rVV10": {"on_each_member's_sign": {"agree": 4, "disagree": 0}, "on_each_pair's_order": {"agree": 5, "disagree": 0, "too_close_to_tell": 1}, "mean_difference": 0.28, "mean_absolute_difference_as_percent_of_the_mean_size": 15.5, "mean_absolute_difference_in_changes_between_members_as_percent_of_their_mean_size": 26.9}, "ωB97M-V on a cluster against r²SCAN+rVV10": {"on_each_member's_sign": {"agree": 4, "disagree": 0}, "on_each_pair's_order": {"agree": 6, "disagree": 0}, "mean_difference": 0.333, "mean_absolute_difference_as_percent_of_the_mean_size": 18.4, "mean_absolute_difference_in_changes_between_members_as_percent_of_their_mean_size": 43.1}}}, {"quantity": "the saddle's energy from the gas, in eV", "methods_and_checks": ["Plane-wave PAW DFT on slabs in VASP 6.6.1, with no zero-point terms. A learned potential proposed the structures, r²SCAN+rVV10 converged them, and any other method is a single point on those. Where 17 saddles from the same search were set against experiments, mostly for small molecules on silicon and metals, r²SCAN+rVV10's energy from the gas was off by 0.38 eV on average (70% of their mean size), and too low in 16. Against seven measured activation energies of eliminations from silanes, halodisilanes and germanes in the gas, r²SCAN+rVV10 with zero-point terms was off by 0.18 eV on average (8%), and missed our mark on the changes between like reactions (0.28 eV off, or about 100% of their mean size). On those molecules ωB97M-V (7%) and CCSD(T) (5%) met our marks. The highest step of one atom's removal didn't predict the measured activation energies of eight whole etches of Si and SiO₂, and missed our mark. Three of those, all by halogens or their atoms, had a stage for which no path to a stable product was found, and the other five were off by 0.8 eV on average (about 80%). These checks, and any counts of repeated searches, are from calculations in our DFT code, another code. The quickest 26 of 28 steps that were searched afresh in both codes had the same sort of outcome, though in one a search found only a part of the path. Their r²SCAN+rVV10 barriers and other energies differed by a mean 0.018 eV (under 2%), and by at most 0.05 eV but for two reaction energies (0.13 and 0.28 eV), whose searches probably found different products. The other 2 weren't compared. RPBE has no dispersion term, so can put a state that dispersion binds, as it does a large adsorbed molecule, far too high. The methods' agreement is therefore also counted without it. A value “on a cluster” is a hybrid's on the slab, corrected to the named method on a cluster that is cut from it, and so isn't independent of that hybrid's."], "members": [{"member": "HF", "note": "Its own record lists a doubt.", "r²SCAN+rVV10": 1.34, "HSE06-D3(BJ)": 1.81, "rev-vdW-DF2": 1.4, "RPBE": 2.2, "ωB97M-V on a cluster": 1.97}, {"member": "H₂O", "note": "Its own record lists a doubt.", "r²SCAN+rVV10": 0.83, "HSE06-D3(BJ)": 1.24, "rev-vdW-DF2": 0.91, "RPBE": 1.78, "ωB97M-V on a cluster": 1.34}, {"member": "NH₃", "r²SCAN+rVV10": 0.34, "HSE06-D3(BJ)": 0.61, "rev-vdW-DF2": 0.4, "RPBE": 1.21, "ωB97M-V on a cluster": 0.57}, {"member": "none", "r²SCAN+rVV10": 1.16, "HSE06-D3(BJ)": 1.45, "rev-vdW-DF2": 1.18, "RPBE": 1.58, "ωB97M-V on a cluster": 1.55}], "agreement": {"margin": 0.03, "all methods but RPBE and ωB97M-V on a cluster": {"on_each_member's_sign": {"agree": 4, "disagree": 0}, "on_each_pair's_order": {"agree": 6, "disagree": 0}}, "all methods": {"on_each_member's_sign": {"agree": 4, "disagree": 0}, "on_each_pair's_order": {"agree": 5, "disagree": 1}}, "HSE06-D3(BJ) against r²SCAN+rVV10": {"on_each_member's_sign": {"agree": 4, "disagree": 0}, "on_each_pair's_order": {"agree": 6, "disagree": 0}, "mean_difference": 0.36, "mean_absolute_difference_as_percent_of_the_mean_size": 39.2, "mean_absolute_difference_in_changes_between_members_as_percent_of_their_mean_size": 21.6}, "rev-vdW-DF2 against r²SCAN+rVV10": {"on_each_member's_sign": {"agree": 4, "disagree": 0}, "on_each_pair's_order": {"agree": 6, "disagree": 0}, "mean_difference": 0.055, "mean_absolute_difference_as_percent_of_the_mean_size": 6.0, "mean_absolute_difference_in_changes_between_members_as_percent_of_their_mean_size": 5.4}, "RPBE against r²SCAN+rVV10": {"on_each_member's_sign": {"agree": 4, "disagree": 0}, "on_each_pair's_order": {"agree": 5, "disagree": 1}, "mean_difference": 0.775, "mean_absolute_difference_as_percent_of_the_mean_size": 84.5, "mean_absolute_difference_in_changes_between_members_as_percent_of_their_mean_size": 48.0}, "ωB97M-V on a cluster against r²SCAN+rVV10": {"on_each_member's_sign": {"agree": 4, "disagree": 0}, "on_each_pair's_order": {"agree": 6, "disagree": 0}, "mean_difference": 0.44, "mean_absolute_difference_as_percent_of_the_mean_size": 48.0, "mean_absolute_difference_in_changes_between_members_as_percent_of_their_mean_size": 39.6}}}, {"quantity": "the adsorption energy, in eV", "methods_and_checks": ["Plane-wave PAW DFT on slabs in VASP 6.6.1, with no zero-point terms. A learned potential proposed the structures, r²SCAN+rVV10 converged them, and any other method is a single point on those. Where 17 saddles from the same search were set against experiments, mostly for small molecules on silicon and metals, r²SCAN+rVV10's energy from the gas was off by 0.38 eV on average (70% of their mean size), and too low in 16. Against seven measured activation energies of eliminations from silanes, halodisilanes and germanes in the gas, r²SCAN+rVV10 with zero-point terms was off by 0.18 eV on average (8%), and missed our mark on the changes between like reactions (0.28 eV off, or about 100% of their mean size). On those molecules ωB97M-V (7%) and CCSD(T) (5%) met our marks. The highest step of one atom's removal didn't predict the measured activation energies of eight whole etches of Si and SiO₂, and missed our mark. Three of those, all by halogens or their atoms, had a stage for which no path to a stable product was found, and the other five were off by 0.8 eV on average (about 80%). These checks, and any counts of repeated searches, are from calculations in our DFT code, another code. The quickest 26 of 28 steps that were searched afresh in both codes had the same sort of outcome, though in one a search found only a part of the path. Their r²SCAN+rVV10 barriers and other energies differed by a mean 0.018 eV (under 2%), and by at most 0.05 eV but for two reaction energies (0.13 and 0.28 eV), whose searches probably found different products. The other 2 weren't compared. RPBE has no dispersion term, so can put a state that dispersion binds, as it does a large adsorbed molecule, far too high. The methods' agreement is therefore also counted without it. A value “on a cluster” is a hybrid's on the slab, corrected to the named method on a cluster that is cut from it, and so isn't independent of that hybrid's."], "members": [{"member": "HF", "note": "Its own record lists a doubt.", "r²SCAN+rVV10": -1.0, "HSE06-D3(BJ)": -0.86, "rev-vdW-DF2": -0.9, "RPBE": -0.39, "ωB97M-V on a cluster": -0.86}, {"member": "H₂O", "note": "Its own record lists a doubt.", "r²SCAN+rVV10": -1.0, "HSE06-D3(BJ)": -0.92, "rev-vdW-DF2": -0.93, "RPBE": -0.44, "ωB97M-V on a cluster": -0.88}, {"member": "NH₃", "r²SCAN+rVV10": -1.12, "HSE06-D3(BJ)": -1.05, "rev-vdW-DF2": -1.08, "RPBE": -0.57, "ωB97M-V on a cluster": -0.97}, {"member": "none", "r²SCAN+rVV10": -0.44, "HSE06-D3(BJ)": -0.38, "rev-vdW-DF2": -0.39, "RPBE": -0.17, "ωB97M-V on a cluster": -0.4}], "agreement": {"margin": 0.03, "all methods but RPBE and ωB97M-V on a cluster": {"on_each_member's_sign": {"agree": 4, "disagree": 0}, "on_each_pair's_order": {"agree": 5, "disagree": 0, "too_close_to_tell": 1}}, "all methods": {"on_each_member's_sign": {"agree": 4, "disagree": 0}, "on_each_pair's_order": {"agree": 5, "disagree": 0, "too_close_to_tell": 1}}, "HSE06-D3(BJ) against r²SCAN+rVV10": {"on_each_member's_sign": {"agree": 4, "disagree": 0}, "on_each_pair's_order": {"agree": 5, "disagree": 0, "too_close_to_tell": 1}, "mean_difference": 0.0875, "mean_absolute_difference_as_percent_of_the_mean_size": 9.8, "mean_absolute_difference_in_changes_between_members_as_percent_of_their_mean_size": 12.3}, "rev-vdW-DF2 against r²SCAN+rVV10": {"on_each_member's_sign": {"agree": 4, "disagree": 0}, "on_each_pair's_order": {"agree": 5, "disagree": 0, "too_close_to_tell": 1}, "mean_difference": 0.065, "mean_absolute_difference_as_percent_of_the_mean_size": 7.3, "mean_absolute_difference_in_changes_between_members_as_percent_of_their_mean_size": 9.8}, "RPBE against r²SCAN+rVV10": {"on_each_member's_sign": {"agree": 4, "disagree": 0}, "on_each_pair's_order": {"agree": 5, "disagree": 0, "too_close_to_tell": 1}, "mean_difference": 0.498, "mean_absolute_difference_as_percent_of_the_mean_size": 55.9, "mean_absolute_difference_in_changes_between_members_as_percent_of_their_mean_size": 50.5}, "ωB97M-V on a cluster against r²SCAN+rVV10": {"on_each_member's_sign": {"agree": 4, "disagree": 0}, "on_each_pair's_order": {"agree": 5, "disagree": 0, "too_close_to_tell": 1}, "mean_difference": 0.113, "mean_absolute_difference_as_percent_of_the_mean_size": 12.6, "mean_absolute_difference_in_changes_between_members_as_percent_of_their_mean_size": 17.2}}}, {"quantity": "the reaction energy, in eV", "methods_and_checks": ["Plane-wave PAW DFT on slabs in VASP 6.6.1, with no zero-point terms. A learned potential proposed the structures, r²SCAN+rVV10 converged them, and any other method is a single point on those. Where 17 saddles from the same search were set against experiments, mostly for small molecules on silicon and metals, r²SCAN+rVV10's energy from the gas was off by 0.38 eV on average (70% of their mean size), and too low in 16. Against seven measured activation energies of eliminations from silanes, halodisilanes and germanes in the gas, r²SCAN+rVV10 with zero-point terms was off by 0.18 eV on average (8%), and missed our mark on the changes between like reactions (0.28 eV off, or about 100% of their mean size). On those molecules ωB97M-V (7%) and CCSD(T) (5%) met our marks. The highest step of one atom's removal didn't predict the measured activation energies of eight whole etches of Si and SiO₂, and missed our mark. Three of those, all by halogens or their atoms, had a stage for which no path to a stable product was found, and the other five were off by 0.8 eV on average (about 80%). These checks, and any counts of repeated searches, are from calculations in our DFT code, another code. The quickest 26 of 28 steps that were searched afresh in both codes had the same sort of outcome, though in one a search found only a part of the path. Their r²SCAN+rVV10 barriers and other energies differed by a mean 0.018 eV (under 2%), and by at most 0.05 eV but for two reaction energies (0.13 and 0.28 eV), whose searches probably found different products. The other 2 weren't compared. RPBE has no dispersion term, so can put a state that dispersion binds, as it does a large adsorbed molecule, far too high. The methods' agreement is therefore also counted without it. A value “on a cluster” is a hybrid's on the slab, corrected to the named method on a cluster that is cut from it, and so isn't independent of that hybrid's. A relay comes back unchanged, so it can't change this energy. Any differences here only show which forms of the surface and the product each case's search found."], "members": [{"member": "HF", "note": "Its own record lists a doubt.", "r²SCAN+rVV10": -0.1, "HSE06-D3(BJ)": 0.05, "rev-vdW-DF2": 0.01, "RPBE": 0.25, "ωB97M-V on a cluster": -0.12}, {"member": "H₂O", "note": "Its own record lists a doubt.", "r²SCAN+rVV10": -0.1, "HSE06-D3(BJ)": 0.06, "rev-vdW-DF2": 0.01, "RPBE": 0.25, "ωB97M-V on a cluster": -0.1}, {"member": "NH₃", "r²SCAN+rVV10": -0.09, "HSE06-D3(BJ)": 0.05, "rev-vdW-DF2": 0.02, "RPBE": 0.23, "ωB97M-V on a cluster": -0.12}, {"member": "none", "r²SCAN+rVV10": -0.1, "HSE06-D3(BJ)": 0.05, "rev-vdW-DF2": 0.02, "RPBE": 0.26, "ωB97M-V on a cluster": -0.09}], "agreement": {"margin": 0.03, "all methods but RPBE and ωB97M-V on a cluster": {"on_each_member's_sign": {"agree": 0, "disagree": 4}, "on_each_pair's_order": {"agree": 0, "disagree": 0, "too_close_to_tell": 6}}, "all methods": {"on_each_member's_sign": {"agree": 0, "disagree": 4}, "on_each_pair's_order": {"agree": 0, "disagree": 0, "too_close_to_tell": 6}}, "HSE06-D3(BJ) against r²SCAN+rVV10": {"on_each_member's_sign": {"agree": 0, "disagree": 4}, "on_each_pair's_order": {"agree": 0, "disagree": 0, "too_close_to_tell": 6}, "mean_difference": 0.15, "mean_absolute_difference_as_percent_of_the_mean_size": 153.8, "mean_absolute_difference_in_changes_between_members_as_percent_of_their_mean_size": null}, "rev-vdW-DF2 against r²SCAN+rVV10": {"on_each_member's_sign": {"agree": 0, "disagree": 0, "too_close_to_tell": 4}, "on_each_pair's_order": {"agree": 0, "disagree": 0, "too_close_to_tell": 6}, "mean_difference": 0.113, "mean_absolute_difference_as_percent_of_the_mean_size": 115.4, "mean_absolute_difference_in_changes_between_members_as_percent_of_their_mean_size": null}, "RPBE against r²SCAN+rVV10": {"on_each_member's_sign": {"agree": 0, "disagree": 4}, "on_each_pair's_order": {"agree": 0, "disagree": 0, "too_close_to_tell": 6}, "mean_difference": 0.345, "mean_absolute_difference_as_percent_of_the_mean_size": 353.8, "mean_absolute_difference_in_changes_between_members_as_percent_of_their_mean_size": null}, "ωB97M-V on a cluster against r²SCAN+rVV10": {"on_each_member's_sign": {"agree": 4, "disagree": 0}, "on_each_pair's_order": {"agree": 0, "disagree": 0, "too_close_to_tell": 6}, "mean_difference": -0.01, "mean_absolute_difference_as_percent_of_the_mean_size": 15.4, "mean_absolute_difference_in_changes_between_members_as_percent_of_their_mean_size": null}}}]}